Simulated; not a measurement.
{"formula": "Cs5AgBr4", "space_group": "I4/mmm", "property": "refractive index and optical absorption", "method": {"name": "r²SCAN+rVV10 by independent particles, moved to HSE06's gap, without excitons, local fields, phonons or spin–orbit coupling", "program": "dft", "known_error": "In our tests on 54 crystals with direct gaps over 1.2 eV, it missed the refractive index measured below the gap by 3% on average, while Abbe numbers were about a quarter too high, and absorption near the edge was often only half the measured."}, "notes": ["The onsets share the error of HSE06's gap. In our tests on 80 compounds of Cu or Ag, HSE06 missed the measured gap by 0.35 eV on average, and was usually too narrow.", "Coordinates of k are in the reciprocal axes of the conventional cell.", "The remaining notes are on the crystal's structure and ground state.", "r²SCAN+rVV10 puts Cu's and Ag's filled d levels too high, so such a compound's gap is typically 1 to 2 eV too narrow, and can close."], "structure": {"cell": {"a": 5.13, "c": 36.317}, "sites": [["Cs", "2a", 0, 0, 0], ["Cs", "4e", 0, 0, 0.2], ["Cs", "4e", 0, 0, 0.3984], ["Ag", "2b", 0, 0, 0.5], ["Br", "4e", 0, 0, 0.1003], ["Br", "4e", 0, 0, 0.2993]], "relaxed_in": "r²SCAN+rVV10", "starting_structure": "a calculated one from the Alexandria database"}, "values": {"refractive_index_at_long_wavelengths": 1.8, "electronic_permittivity": 3.26, "refractive_index_at_589_nm": 1.95, "refractive_index_at_589_nm_by_polarisation": {"across c": 1.99, "along c": 1.88}, "birefringence_at_long_wavelengths": 0.055, "birefringence_at_589_nm": 0.107, "abbe_number": null, "onset_of_direct_absorption_at_1_per_μm_eV": 1.93, "onset_above_band_gap_eV": 0.0, "onset_of_direct_absorption_at_10_per_μm_eV": 2.97, "direct_absorption_at_589_nm_per_μm": 6.6, "efficiency_of_an_ideal_solar_cell_0.5_μm_thick_by_direct_absorption_percent": 24.2}, "ground_state": {"method": "r²SCAN+rVV10", "program": "dft", "energy_above_hull_meV_per_atom": 84, "magnetic_order": "none"}, "notes_on_the_results": {"notes": ["Every transition is moved up by 0.22 eV, which makes the least direct gap 1.93 eV, as in HSE06. That is also its band gap.", "The transition across r²SCAN+rVV10's least direct gap, at the zone-boundary point k = (0.5, 0, 0.5), is allowed: its Kane energy 2|p|²/m is 2.23 eV, as a mean over polarisations (3.3 across c and 0.00 along c).", "Some polarisation reaches 1 per μm at 1.93 eV, and at 2.77 eV all of them do, a spread of 0.84 eV. By axis, it is first reached at 1.93 eV across c and 2.77 eV along c.", "Up to 9 eV, the mean ε₂, smoothed by 0.1 eV, has 5 peaks, of which the lowest in energy and the most prominent are 1.1 at 2.1 eV, 2.1 at 3.6 eV, 1.8 at 5.9 eV and 2.6 at 7.2 eV.", "Light of 589 nm lies above the direct gap, so the index there is the real part of a complex one, which we haven't tested and which can change fast with the wavelength. The mean index doesn't rise from 656 nm to 486, where it is 2.14 and 1.87, so it has no Abbe number.", "Sunlight (AM1.5G) offers 16.1 mA/cm² above the band gap of 1.93 eV, of which a film 500 nm thick on a mirror, with no reflection at its front, absorbs 16.1. With only the radiative loss of a perfect absorber with that gap, a film's efficiency would be 24.2%."]}, "run_times": {"this_property": ["HSE06 single point with band energies (10 atoms, 25 k-points, bands at 4 k-points): 21 s on 16 vCPUs (Intel Xeon).", "r²SCAN+rVV10 single point with independent-particle optics (10 atoms, 49 k-points, 124 bands, k·p interpolation between the k-points): 73 s on 4 vCPUs (Intel Xeon).", "r²SCAN+rVV10 single point with independent-particle optics (10 atoms, 49 k-points, 1 k-point for the optics, 25 empty bands): 21 s on 4 vCPUs (AMD EPYC).", "Together these used 12 vCPU-minutes."]}}